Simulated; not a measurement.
{"formula": "Cu3SeS", "space_group": "P6_3mc", "property": "electric field gradients and quadrupole couplings", "method": {"name": "r²SCAN", "program": "dft", "known_error": "In our tests on 74 crystals, 83 quadrupole couplings of various elements lay typically 10% from the measured ones, and within 25% four times in five, though small ones can be far off."}, "notes": ["The gradients are for atoms at rest. Vzz is the tensor's principal value of largest size. A coupling is the size of eQVzz/h, for the isotope's tabulated quadrupole moment Q (Stone, IAEA, INDC(NDS)-0833, 2021). A site's number counts its element's sites in the structure's order."], "caution": "Some of these results are doubtful; see the notes after them.", "values": {"sites": {"Cu1": {"Vzz_1e21_V_per_m2": 2.91, "asymmetry": 0.0, "Vzz_axis": "along c", "isotope": "63Cu", "quadrupole_coupling_size_MHz": 15.5, "highest_NQR_line_MHz": 7.75}, "Cu2": {"Vzz_1e21_V_per_m2": -0.79, "asymmetry": 0.0, "Vzz_axis": "along c (towards a neighbouring S)", "isotope": "63Cu", "quadrupole_coupling_size_MHz": 4.2, "highest_NQR_line_MHz": 2.1}, "Cu3": {"Vzz_1e21_V_per_m2": -2.48, "asymmetry": 0.0, "Vzz_axis": "along c (towards a neighbouring S)", "isotope": "63Cu", "quadrupole_coupling_size_MHz": 13.2, "highest_NQR_line_MHz": 6.58}, "Se": {"Vzz_1e21_V_per_m2": -5.91, "asymmetry": 0.0}, "S": {"Vzz_1e21_V_per_m2": 2.17, "asymmetry": 0.0, "isotope": "33S", "quadrupole_coupling_size_MHz": 3.64, "highest_NQR_line_MHz": 1.82}}}, "structure": {"cell": {"a": 3.84, "c": 13.228}, "sites": [["Cu", "2a", 0, 0, 0], ["Cu", "2b", "1/3", "2/3", 0.1253], ["Cu", "2b", "1/3", "2/3", 0.7864], ["Se", "2a", 0, 0, 0.2068], ["S", "2b", "1/3", "2/3", 0.9543]], "relaxed_in": "r²SCAN", "starting_structure": "a calculated one from the Alexandria database"}, "ground_state": {"method": "r²SCAN", "program": "dft", "energy_above_hull_meV_per_atom": 51, "magnetic_order": "none"}, "notes_on_the_results": {"notes": ["By Löwdin's projections, Cu1's d orbitals hold 9.73 electrons, and dxy + dx²−y² − (dxz + dyz)/2 − dz² is −0.06, with z along the axis of Vzz; Cu2's d orbitals hold 9.78 electrons, and dxy + dx²−y² − (dxz + dyz)/2 − dz² is +0.04, with z along the axis of Vzz; Cu3's d orbitals hold 9.76 electrons, and dxy + dx²−y² − (dxz + dyz)/2 − dz² is +0.03, with z along the axis of Vzz. These counts move charge from anions to cations, so they compare only between sites with like neighbours, and to about 0.03 electron. A positive imbalance makes Vzz more positive, but uneven p orbitals, which aren't counted, often outweigh it.", "At Se and S, a coarser mesh of k-points may change the gradient by up to a quarter, or by 0.04 × 10²¹ V/m² where it is small."]}, "run_times": {"this_property": ["r²SCAN single point with electric field gradients (10 atoms, 3,087 k-points): 27 s on 16 vCPUs (AMD EPYC).", "r²SCAN single point with electric field gradients (10 atoms, 1,445 k-points): 50 s on 4 vCPUs (AMD EPYC).", "r²SCAN single point (10 atoms, 676 k-points): 46 s on 4 vCPUs (AMD EPYC).", "Together these used 14 vCPU-minutes."]}}